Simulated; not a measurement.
{"formula": "NaGeNbO5", "space_group": "P2_1/c", "property": "band gap under pressure", "method": {"name": "r²SCAN, from cells of slightly less and more volume with the shape and atoms relaxed, at 0 K", "program": "dft", "known_error": "In our tests of r²SCAN on nine mostly stiff crystals without moments, the gap's dE/d ln V was on average 1.0 eV from the measured one and its dE/dP 7 meV per GPa, though a soft crystal's error per GPa can be many times that."}, "notes": ["The remaining notes are on the crystal's structure and ground state.", "In a wide-gap oxide of Ti, V, Nb, Ta, Mo or W, the gap in r²SCAN is typically 0 to 15% below the measured edge of absorption, by our tests."], "caution": "Some of these results are doubtful; see the notes after them.", "structure": {"cell": {"a": 6.793, "b": 8.91, "c": 7.529, "beta": 115.27}, "sites": [["Na", "4e", 0.2406, 0.0813, 0.2056], ["Ge", "4e", 0.2458, 0.0634, 0.7478], ["Nb", "4e", 0.2596, 0.7389, 0.9797], ["O", "4e", 0.0459, 0.1805, 0.5816], ["O", "4e", 0.1517, 0.5494, 0.3862], ["O", "4e", 0.2533, 0.6784, 0.7475], ["O", "4e", 0.3619, 0.5467, 0.125], ["O", "4e", 0.4367, 0.189, 0.9094]], "relaxed_in": "r²SCAN", "starting_structure": "a measured one from the Crystallography Open Database"}, "values": {"gap_slope_with_pressure_meV_per_GPa": 5.8, "gap_slope_with_log_volume_eV": -0.42, "least_direct_gap_slope_with_log_volume_eV": -0.42, "hydrostatic_bulk_modulus_GPa": 73.5}, "ground_state": {"method": "r²SCAN", "program": "dft", "energy_above_hull_meV_per_atom": 0, "band_gap_eV": 3.78, "magnetic_order": "none"}, "notes_on_the_results": {"notes": ["With 2% less and more volume (steps of 0.02 in ln V), and the shape and atoms relaxed, the pressure changes by +1.55 and −1.40 GPa, which is a bulk modulus of 73.5 GPa. Each 1% of volume changes a by 0.67%, b by 0.12% and c by 0.37%, and the angles too.", "The r²SCAN gap changes by +11 meV when squeezed and by −6 meV when stretched, so dE/d ln V is −0.42 eV and dE/dP is 5.8 meV per GPa. The two sides differ, so that slope is rough.", "The gap stays direct, so the least direct gap has nearly the same slope.", "A slope of under 1 eV in the volume is within the method's error, so even its sign is unsure."]}, "run_times": {"this_property": ["r²SCAN relaxation in a fixed cell, 9 runs (32 atoms, 90 k-points): from 23 s (3 steps) to 53 s (7 steps) on 16 vCPUs (AMD EPYC), summing to 5.9 min.", "r²SCAN single point with band energies, 3 runs (32 atoms, 24 k-points, bands at 34 k-points): 11 to 15 s each on 16 vCPUs (AMD EPYC), summing to 37 s.", "Together these used 1.7 vCPU-hours."]}}